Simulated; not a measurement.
{"formula": "C23H16", "space_group": "P2_1", "property": "electric field gradients and quadrupole couplings", "method": {"name": "r²SCAN+rVV10", "program": "dft", "known_error": "In our tests on 74 crystals, 83 quadrupole couplings of various elements lay typically 10% from the measured ones, and within 25% four times in five, though small ones can be far off."}, "notes": ["The gradients are for atoms at rest. Vzz is the tensor's principal value of largest size. A coupling is the size of eQVzz/h, for the isotope's tabulated quadrupole moment Q (Stone, IAEA, INDC(NDS)-0833, 2021). A site's number counts its element's sites in the structure's order.", "Our tests had no ²H. Where water or a CH₃, NH₃ or NH₄ group turns, a measured coupling is an average, and can be far smaller.", "The remaining notes are on the crystal's structure and ground state.", "In a crystal of molecules, the gap in r²SCAN+rVV10 was typically 35 to 45% narrower than by G₀W₀ in our tests."], "values": {"sites": {"C1": {"Vzz_1e21_V_per_m2": 2.8, "asymmetry": 0.05}, "C2": {"Vzz_1e21_V_per_m2": 2.72, "asymmetry": 0.1}, "C3": {"Vzz_1e21_V_per_m2": 2.84, "asymmetry": 0.15}, "C4": {"Vzz_1e21_V_per_m2": 2.77, "asymmetry": 0.32}, "C5": {"Vzz_1e21_V_per_m2": 2.66, "asymmetry": 0.15}, "C6": {"Vzz_1e21_V_per_m2": 2.67, "asymmetry": 0.21}, "C7": {"Vzz_1e21_V_per_m2": 2.64, "asymmetry": 0.38}, "C8": {"Vzz_1e21_V_per_m2": 2.67, "asymmetry": 0.56}, "C9": {"Vzz_1e21_V_per_m2": 3.04, "asymmetry": 0.21}, "C10": {"Vzz_1e21_V_per_m2": 2.4, "asymmetry": 0.6}, "C11": {"Vzz_1e21_V_per_m2": 2.8, "asymmetry": 0.15}, "C12": {"Vzz_1e21_V_per_m2": -0.76, "asymmetry": 0.39}, "C13": {"Vzz_1e21_V_per_m2": 2.65, "asymmetry": 0.14}, "C14": {"Vzz_1e21_V_per_m2": 2.88, "asymmetry": 0.28}, "C15": {"Vzz_1e21_V_per_m2": 2.89, "asymmetry": 0.12}, "C16": {"Vzz_1e21_V_per_m2": 2.89, "asymmetry": 0.23}, "C17": {"Vzz_1e21_V_per_m2": 2.97, "asymmetry": 0.17}, "C18": {"Vzz_1e21_V_per_m2": 2.94, "asymmetry": 0.21}, "C19": {"Vzz_1e21_V_per_m2": 2.62, "asymmetry": 0.62}, "C20": {"Vzz_1e21_V_per_m2": 3.13, "asymmetry": 0.12}, "C21": {"Vzz_1e21_V_per_m2": 2.66, "asymmetry": 0.2}, "C22": {"Vzz_1e21_V_per_m2": 3.17, "asymmetry": 0.06}, "C23": {"Vzz_1e21_V_per_m2": 2.72, "asymmetry": 0.16}, "H1": {"Vzz_1e21_V_per_m2": 2.88, "asymmetry": 0.07, "Vzz_axis": "towards a neighbouring C", "isotope": "2H", "quadrupole_coupling_size_MHz": 0.199, "highest_NQR_line_MHz": 0.153}, "H2": {"Vzz_1e21_V_per_m2": 2.86, "asymmetry": 0.06, "Vzz_axis": "towards a neighbouring C", "isotope": "2H", "quadrupole_coupling_size_MHz": 0.198, "highest_NQR_line_MHz": 0.151}, "H3": {"Vzz_1e21_V_per_m2": 2.85, "asymmetry": 0.06, "Vzz_axis": "towards a neighbouring C", "isotope": "2H", "quadrupole_coupling_size_MHz": 0.197, "highest_NQR_line_MHz": 0.151}, "H4": {"Vzz_1e21_V_per_m2": 2.88, "asymmetry": 0.06, "Vzz_axis": "towards a neighbouring C", "isotope": "2H", "quadrupole_coupling_size_MHz": 0.199, "highest_NQR_line_MHz": 0.152}, "H5": {"Vzz_1e21_V_per_m2": 2.85, "asymmetry": 0.07, "Vzz_axis": "towards a neighbouring C", "isotope": "2H", "quadrupole_coupling_size_MHz": 0.197, "highest_NQR_line_MHz": 0.151}, "H6": {"Vzz_1e21_V_per_m2": 2.87, "asymmetry": 0.06, "Vzz_axis": "towards a neighbouring C", "isotope": "2H", "quadrupole_coupling_size_MHz": 0.198, "highest_NQR_line_MHz": 0.152}, "H7": {"Vzz_1e21_V_per_m2": 2.68, "asymmetry": 0.02, "Vzz_axis": "towards a neighbouring C", "isotope": "2H", "quadrupole_coupling_size_MHz": 0.185, "highest_NQR_line_MHz": 0.139}, "H8": {"Vzz_1e21_V_per_m2": 2.86, "asymmetry": 0.06, "Vzz_axis": "towards a neighbouring C", "isotope": "2H", "quadrupole_coupling_size_MHz": 0.197, "highest_NQR_line_MHz": 0.151}, "H9": {"Vzz_1e21_V_per_m2": 2.85, "asymmetry": 0.07, "Vzz_axis": "towards a neighbouring C", "isotope": "2H", "quadrupole_coupling_size_MHz": 0.197, "highest_NQR_line_MHz": 0.151}, "H10": {"Vzz_1e21_V_per_m2": 2.9, "asymmetry": 0.06, "Vzz_axis": "towards a neighbouring C", "isotope": "2H", "quadrupole_coupling_size_MHz": 0.201, "highest_NQR_line_MHz": 0.154}, "H11": {"Vzz_1e21_V_per_m2": 2.84, "asymmetry": 0.07, "Vzz_axis": "towards a neighbouring C", "isotope": "2H", "quadrupole_coupling_size_MHz": 0.196, "highest_NQR_line_MHz": 0.15}, "H12": {"Vzz_1e21_V_per_m2": 2.88, "asymmetry": 0.07, "Vzz_axis": "towards a neighbouring C", "isotope": "2H", "quadrupole_coupling_size_MHz": 0.199, "highest_NQR_line_MHz": 0.153}, "H13": {"Vzz_1e21_V_per_m2": 2.86, "asymmetry": 0.06, "Vzz_axis": "towards a neighbouring C", "isotope": "2H", "quadrupole_coupling_size_MHz": 0.198, "highest_NQR_line_MHz": 0.151}, "H14": {"Vzz_1e21_V_per_m2": 2.84, "asymmetry": 0.05, "Vzz_axis": "towards a neighbouring C", "isotope": "2H", "quadrupole_coupling_size_MHz": 0.197, "highest_NQR_line_MHz": 0.15}, "H15": {"Vzz_1e21_V_per_m2": 2.85, "asymmetry": 0.06, "Vzz_axis": "towards a neighbouring C", "isotope": "2H", "quadrupole_coupling_size_MHz": 0.197, "highest_NQR_line_MHz": 0.151}, "H16": {"Vzz_1e21_V_per_m2": 2.87, "asymmetry": 0.07, "Vzz_axis": "towards a neighbouring C", "isotope": "2H", "quadrupole_coupling_size_MHz": 0.198, "highest_NQR_line_MHz": 0.152}}}, "structure": {"cell": {"a": 10.239, "b": 5.872, "c": 12.581, "beta": 107.81}, "sites": [["C", "2a", 0.002, -0.0172, 0.259], ["C", "2a", 0.0049, 0.2746, 0.3957], ["C", "2a", 0.0435, 0.5672, 0.6552], ["C", "2a", 0.0946, 0.1124, 0.2237], ["C", "2a", 0.1015, 0.4012, 0.3625], ["C", "2a", 0.109, 0.9145, 0.044], ["C", "2a", 0.1432, 0.0837, 0.1272], ["C", "2a", 0.1453, 0.3197, 0.2759], ["C", "2a", 0.1587, 0.9333, 0.9547], ["C", "2a", 0.2236, 0.2696, 0.1199], ["C", "2a", 0.2416, 0.12, 0.9444], ["C", "2a", 0.238, 0.4305, 0.2166], ["C", "2a", 0.2744, 0.2948, 0.0282], ["C", "2a", 0.2902, 0.1408, 0.8512], ["C", "2a", 0.3502, 0.0301, 0.5634], ["C", "2a", 0.3529, 0.4836, 0.0138], ["C", "2a", 0.3657, 0.3272, 0.8395], ["C", "2a", 0.3848, 0.8295, 0.6245], ["C", "2a", 0.3836, 0.466, 0.2921], ["C", "2a", 0.3968, 0.5, 0.9211], ["C", "2a", 0.4189, 0.6671, 0.3532], ["C", "2a", 0.449, 0.1986, 0.5744], ["C", "2a", 0.4831, 0.2973, 0.3041], ["H", "2a", 0.0334, 0.8395, 0.5388], ["H", "2a", 0.0387, 0.3244, 0.7822], ["H", "2a", 0.0426, 0.7739, 0.0492], ["H", "2a", 0.1191, 0.4713, 0.6293], ["H", "2a", 0.135, 0.8051, 0.8896], ["H", "2a", 0.1384, 0.5631, 0.4022], ["H", "2a", 0.1965, 0.5984, 0.1857], ["H", "2a", 0.2473, 0.0553, 0.5072], ["H", "2a", 0.2656, 0.0075, 0.7883], ["H", "2a", 0.3087, 0.6969, 0.6168], ["H", "2a", 0.3427, 0.8004, 0.3443], ["H", "2a", 0.3779, 0.6168, 0.0763], ["H", "2a", 0.4017, 0.34, 0.7671], ["H", "2a", 0.4238, 0.3552, 0.5267], ["H", "2a", 0.4555, 0.6477, 0.9111], ["H", "2a", 0.4564, 0.1402, 0.2571]], "relaxed_in": "r²SCAN+rVV10", "starting_structure": "a measured one from the Crystallography Open Database"}, "ground_state": {"method": "r²SCAN+rVV10", "program": "dft", "energy_above_hull_meV_per_atom": 148, "magnetic_order": "none"}, "run_times": {"this_property": ["r²SCAN+rVV10 single point with electric field gradients (78 atoms, 60 k-points): 51 s on 16 vCPUs (Intel Xeon)."]}}